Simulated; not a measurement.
{"formula": "K2BeO2", "space_group": "P2_1/c", "property": "dielectric response", "method": {"name": "r²SCAN perturbation theory, at 0 K", "program": "dft", "known_error": "In our tests against measurements, in r²SCAN, electronic permittivities of main-group and closed-shell compounds were typically 4% too high (65 crystals), and static ones under 20 were 4% off (85, mostly measured at room temperature)."}, "notes": ["The indices and the reflectance, at normal incidence, hold well below the gap and above the vibrations, and the polarisability is by Clausius and Mossotti's relation. A single permittivity is a mean over directions, and the single index and the reflectance follow from the mean electronic permittivity. The principal indices are listed lowest first, and the birefringence is their spread.", "Tensors have x along a and y in the plane of a and b, and a Born tensor is that of the atom at its site's listed position, with a row for each direction of the field. An element's sites are numbered in the structure's order.", "The listed frequencies are harmonic, at Γ and transverse, with each degenerate set given once. Stability away from Γ wasn't calculated.", "The remaining notes are on the crystal's structure and ground state.", "The gap in r²SCAN is typically 20 to 30% too narrow, by our tests."], "caution": "The crystal's structure or ground state is in some doubt; see the notes after the results.", "values": {"static_permittivity": 7.75, "electronic_permittivity": 2.58, "ionic_permittivity": 5.17, "refractive_index": 1.61, "principal_refractive_indices": [1.604, 1.604, 1.608], "birefringence": 0.004, "reflectance_below_the_gap": 0.054, "electronic_polarisability_Å3_per_formula_unit": 6.54, "static_permittivity_tensor": [[7.4, 0, 0.2], [0, 7.46, 0], [0.2, 0, 8.38]], "electronic_permittivity_tensor": [[2.58, 0, 0], [0, 2.57, 0], [0, 0, 2.58]], "born_charges_e": [{"site": "K1", "mean": 1.14, "tensor": [[1.14, 0.01, 0.04], [0, 1.1, 0.01], [0.04, 0, 1.18]]}, {"site": "K2", "mean": 1.11, "tensor": [[1.08, -0.02, -0.01], [0, 1.15, -0.05], [-0.01, -0.06, 1.11]]}, {"site": "Be", "mean": 1.3, "tensor": [[1.84, -0.31, 0], [-0.34, 1.18, 0.43], [-0.02, 0.44, 0.89]]}, {"site": "O1", "mean": -1.82, "tensor": [[-2.08, 0.25, 0.08], [0.27, -1.75, -0.08], [0.08, -0.07, -1.64]]}, {"site": "O2", "mean": -1.73, "tensor": [[-1.97, -0.05, -0.1], [-0.04, -1.67, 0.39], [-0.09, 0.39, -1.54]]}], "infrared_active_frequencies_cm-1": [61, 90, 95, 105, 116, 146, 147, 155, 156, 169, 172, 178, 183, 189, 195, 207, 226, 318, 319, 630, 636, 649, 654, 887, 899, 1040, 1046], "permittivity_that_each_adds": [0.0, 0.0, 0.07, 0.15, 0.38, 0.09, 0.07, 0.0, 0.71, 1.02, 0.38, 0.74, 0.4, 0.41, 0.25, 0.16, 0.0, 0.0, 0.0, 0.0, 0.01, 0.03, 0.02, 0.06, 0.05, 0.13, 0.03], "other_optical_frequencies_cm-1": [72, 82, 87, 101, 111, 131, 132, 141, 145, 146, 151, 164, 168, 171, 177, 192, 193, 236, 450, 457, 461, 473, 562, 563, 670, 671, 715, 716, 1169, 1181], "highest_polar_longitudinal_frequency_cm-1": 1124}, "structure": {"cell": {"a": 7.078, "b": 5.706, "c": 10.61, "beta": 132.14}, "sites": [["K", "4e", 0.1607, 0.0624, 0.2573], ["K", "4e", 0.2504, 0.6603, 0.1107], ["Be", "4e", 0.3998, 0.084, 0.0243], ["O", "4e", 0.2499, 0.2029, 0.058], ["O", "4e", 0.3265, 0.6392, 0.4088]], "relaxed_in": "r²SCAN", "starting_structure": "a calculated one from the Materials Project"}, "ground_state": {"method": "r²SCAN", "program": "dft", "energy_above_hull_meV_per_atom": 1, "magnetic_order": "none"}, "notes_on_the_results": {"notes": ["Of the 5.17 that the ions add to the mean permittivity, 1.02 comes from the vibration at 169 cm⁻¹ (kinetic energy 48% O and 44% K), 0.74 from that at 178 cm⁻¹ (56% O and 35% K) and 0.71 from that at 156 cm⁻¹ (76% K and 22% O). The lowest vibration that adds 0.1 or more is at 105 cm⁻¹ (96% K), and adds 0.15. The polar vibrations' mean frequency, weighted by what each adds and taken over inverse squares, is 167 cm⁻¹.", "The lowest optical vibration's kinetic energy is 50% K and 42% O, and the highest one's 82% Be and 18% O.", "The structure's symmetry forbids piezoelectricity.", "The remaining notes are on the crystal's structure and ground state.", "Learned potentials relaxed some other structures of this formula and put them higher, and DFT didn't calculate them, so one may still be lower."]}, "run_times": {"this_property": ["r²SCAN DFPT Γ-point phonons, permittivity and Born charges with their ground state (20 atoms, 36 k-points, further k-points of its own for the field's response): 36 s on 16 vCPUs (AMD EPYC)."]}}